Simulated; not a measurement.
{"formula": "Li2Hf(OH)6", "space_group": "R-3", "property": "refractive index and optical absorption", "method": {"name": "r²SCAN+rVV10 by independent particles, moved to HSE06's gap, without excitons, local fields, phonons or spin–orbit coupling", "program": "dft", "known_error": "In our tests on 54 crystals with direct gaps over 1.2 eV, it missed the refractive index measured below the gap by 3% on average, while Abbe numbers were about a quarter too high, and absorption near the edge was often only half the measured."}, "notes": ["Local fields would lower the index and the absorption most for light polarised perpendicular to its layers. In our tests on four layered semiconductors, that index less the one within the layers was 0.2 to 0.6 too high, so a large birefringence may be half the real one, and a small one many times too small or of the wrong sign.", "The onsets share the error of HSE06's gap. In our tests on 19 crystals other than halides to which it gave over 6 eV, HSE06 missed the measured gap, mostly an edge of absorption, by 0.65 eV on average, and was usually too narrow.", "The remaining notes are on the crystal's structure and ground state.", "The gap in r²SCAN+rVV10 is typically 20 to 30% too narrow, by our tests."], "structure": {"cell": {"a": 5.451, "c": 13.864}, "sites": [["Li", "6c", 0, 0, 0.346], ["Hf", "3a", 0, 0, 0], ["O", "18f", 0.0114, 0.3236, 0.0802], ["H", "18f", -0.0369, 0.2606, 0.8086]], "relaxed_in": "r²SCAN+rVV10", "starting_structure": "a calculated one from the Open Quantum Materials Database"}, "values": {"refractive_index_at_long_wavelengths": 1.67, "electronic_permittivity": 2.8, "refractive_index_at_589_nm": 1.69, "refractive_index_at_589_nm_by_polarisation": {"across c": 1.68, "along c": 1.7}, "birefringence_at_long_wavelengths": 0.025, "birefringence_at_589_nm": 0.023, "abbe_number": 61, "onset_of_direct_absorption_at_1_per_μm_eV": 7.29, "onset_above_band_gap_eV": 0.01, "onset_of_direct_absorption_at_10_per_μm_eV": 7.83, "direct_absorption_at_589_nm_per_μm": 0, "efficiency_of_an_ideal_solar_cell_0.5_μm_thick_by_direct_absorption_percent": 0.0}, "ground_state": {"method": "r²SCAN+rVV10", "program": "dft", "energy_above_hull_meV_per_atom": 47, "magnetic_order": "none"}, "notes_on_the_results": {"notes": ["Every transition is moved up by 1.20 eV, which makes the least direct gap 7.28 eV, as in HSE06. That is also its band gap.", "The transition across r²SCAN+rVV10's least direct gap, at Γ, is allowed: its Kane energy 2|p|²/m is 4.76 eV, as a mean over polarisations (7.1 across c and 0.00 along c). That is summed over the 2 transitions within about 0.03 eV of the lowest.", "Some polarisation reaches 1 per μm at 7.28 eV, and at 7.92 eV all of them do, a spread of 0.64 eV. By axis, it is first reached at 7.28 eV across c and 7.92 eV along c.", "Up to 14 eV, the mean ε₂, smoothed by 0.1 eV, has peaks of 5.0 at 8.6 eV and 3.1 at 13.1 eV."]}, "run_times": {"this_property": ["HSE06 single point with band energies (15 atoms, 50 k-points, bands at 3 k-points): 16 s on 16 vCPUs (Intel Xeon).", "r²SCAN+rVV10 single point with independent-particle optics (15 atoms, 5×5×5 k-mesh, 77 bands, k·p interpolation between the k-points): 43 s on 4 vCPUs (Intel Xeon).", "r²SCAN+rVV10 single point with independent-particle optics (15 atoms, 5×5×5 k-mesh, 1 k-point for the optics, 30 empty bands): 20 s on 4 vCPUs (Intel Xeon).", "Together these used 8.5 vCPU-minutes."]}}